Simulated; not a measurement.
{"formula": "CuBSeS", "space_group": "Cc", "property": "point defect", "of": {"defect": "Si on B's site"}, "method": {"name": "DD-RSH-CAM supercell at one k-point, with the atoms held where r²SCAN left them after a search in PBEsol, and corrected for its size", "program": "VASP 6.6.1, with our DFT code for the band gap and the permittivities, and pydefect 0.10.1 for the correction", "known_error": "Seventeen donors' levels were 0.19 eV from measured ones on average, but the six deeper than 0.1 eV were 0.4 off and the worst 1.7."}, "notes": ["Charges from +1 to −1 were calculated, in a supercell of 64 atoms whose images lie 10.3 Å apart. There, at one mean-value k-point, away from Γ, VASP relaxed twelve defect structures with PBEsol, and then, with r²SCAN, the best at each charge that the defect held. A relaxation stops, often at its first step in the second functional, once it is predicted to gain under 4 meV more in the first or 8 meV in the second, and that gain is counted. One that runs out of steps may have up to 50 meV left. The size correction (after Kumagai and Oba) uses a static permittivity of 9.3 to 9.8 by axis.", "Only the nearest neighbours are listed, so longer bonds may be left out.", "The remaining notes are on the crystal's structure and ground state.", "r²SCAN puts Cu's and Ag's filled d levels too high, so such a compound's gap is typically 0.6 to 1.1 eV too narrow, and can close."], "structure": {"cell": {"a": 7.272, "b": 7.272, "c": 5.846, "beta": 127.08}, "sites": [["Cu", "4a", 0, 0.137, 0], ["B", "4a", 0.0228, 0.385, 0.5011], ["Se", "4a", 0.165, 0.1479, 0.7502], ["S", "4a", 0.1161, 0.4019, 0.2516]], "relaxed_in": "r²SCAN", "starting_structure": "a calculated one from the Open Quantum Materials Database"}, "values": {"host_band_gap_eV": 2.68, "stable_charges": [1, -1], "transition_levels": [{"charges": "+1/-1", "above_valence_band_eV": 2.16, "below_conduction_band_eV": 0.52}]}, "ground_state": {"method": "r²SCAN", "program": "our DFT code", "energy_above_hull_meV_per_atom": 35, "magnetic_order": "none"}, "notes_on_the_results": {"notes": ["VASP then ran DD-RSH-CAM on three of the defect's structures and on the perfect cell, with the atoms held. Those are the states that were stable in r²SCAN or might become so, and the hybrid hasn't tested any other charge. The valence-band top is the perfect cell's highest level, moved by r²SCAN's step from its k-point to the true top, and the gap of 2.7 eV is DD-RSH-CAM's by our DFT code. DD-RSH-CAM's share of exact exchange falls from 100% at short range to 12% at long range, which is the inverse of the crystal's electronic permittivity, and is half way between at 0.4 Å. In our tests DD-RSH-CAM gives Cu₂O its measured gap, but makes those of CuCl, CuBr and CuI 0.5 to 0.8 eV too wide.", "As the Fermi level rises through the gap, the defect's charge goes from +1 to −1. (+1/−1) lies 2.16 eV above the valence-band top and 0.52 eV below the conduction-band bottom. It takes more than one electron at once (negative U), and there the charge 0 lies 0.15 eV higher.", "Counting from the valence-band top, the study from r²SCAN's energies, in HSE06's gap of 2.4 eV, has (+1/−1) at 1.89 eV. That puts (+1/−1) 0.49 eV below HSE06's conduction-band bottom.", "At a charge of +1, it has 2 S at 2.14 Å and 2 Se at 2.27 Å, where B had 2 S at 1.95 Å and 2 Se at 2.09 Å. At a charge of −1, it has 2 S at 2.22 Å, 1 Se at 2.35 Å and 2 Cu at 2.40 to 2.49 Å, where B had 2 S at 1.95 Å and 2 Se at 2.09 Å (of which 1 Se is now 3.36 Å away), and lies 1.3 Å off the site."]}, "run_times": {"this_property": ["Our DFT code, r²SCAN DFPT permittivity and Born charges with their ground state (8 atoms, 120 k-points, further k-points of its own for the field's response): 25 s on 16 vCPUs (AMD EPYC).", "Our DFT code, RPA@r²SCAN dielectric matrix at one q-point with its ground state (8 atoms, 9 k-points, 1,107 empty bands, 150 eV screening cutoff): 44 s on 16 vCPUs (Intel Xeon).", "Our DFT code, DD-RSH-CAM single point (8 atoms, 75 k-points): 29 s on 16 vCPUs (AMD EPYC).", "Our DFT code, DD-RSH-CAM's screened stand-in single point with band energies (8 atoms, 75 k-points, bands at 2 k-points): 59 s on 16 vCPUs (AMD EPYC).", "Our DFT code, r²SCAN single point (8 atoms, 75 k-points): 12 s on 4 vCPUs (AMD EPYC).", "Our DFT code, HSE06 single point with band energies (8 atoms, 75 k-points, bands at 2 k-points): 49 s on 16 vCPUs (AMD EPYC).", "Our DFT code, r²SCAN single point with band energies (8 atoms, 150 k-points, bands at 4 k-points): 15 s on 4 vCPUs (AMD EPYC).", "Our DFT code, r²SCAN DFPT Γ-point phonons, permittivity and Born charges with their ground state (8 atoms, 120 k-points, further k-points of its own for the field's response): 44 s on 16 vCPUs (AMD EPYC).", "pydefect, finite-size charge corrections, 20 runs: 2 to 3 s each on 4 vCPUs, summing to 47 s.", "Its runs, timed or not, include those on the perfect crystal, and the semilocal search for the defect's structures."]}}